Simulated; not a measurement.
{"formula": "Pu2NiSb4", "space_group": "P-4m2", "property": "electric field gradients and quadrupole couplings", "method": {"name": "r²SCAN+rVV10", "program": "our DFT code", "known_error": "In our tests on 74 crystals, none a known magnet or with a U, 83 quadrupole couplings lay typically 10% from the measured ones, but small ones can be far off, and in four salts with nearly degenerate d orbitals Fe's Mössbauer splittings were mostly 1.6 to 3 times too large."}, "notes": ["The gradients are for atoms at rest. Vzz is the tensor's principal value of largest size. A coupling is the size of eQVzz/h, for the isotope's tabulated quadrupole moment Q (Stone, IAEA, INDC(NDS)-0833, 2021). A site's number counts its element's sites in the structure's order.", "Spin–orbit coupling is left out, which can move the gradients at and beside Pu and Sb. In our tests it moved some heavy elements' by next to nothing, and Bi's in Bi₂Se₃ by over half.", "The gradient at Ni is less sure than the known error says. In our repeats of gradients over 0.3 × 10²¹ V/m² that passed our other checks, our DFT code's and VASP's sizes differed by over a quarter at 17 of 48 sites of Ni and 12 of 44 of Ir, against 4% of all others.", "The gradients are those of the magnetic state, whose order, uneven filling of the orbitals or slight distortion can give a site a gradient or an asymmetry that the structure's symmetry forbids. Where it makes a site's atoms differ, the largest is given. An NQR line leaves out the hyperfine field of that order, which would split it.", "The remaining notes are on the crystal's structure and ground state.", "A partly filled 5f shell has several states in r²SCAN, and a calculation can end in one that is up to 0.1 eV per atom above the lowest, with another gap and another ranking of the magnetic orders. In our tests, r²SCAN's volumes for metals with moments on plutonium ran from 6% too small to 10% too large.", "The ground state's moments on plutonium are the spins alone, without the orbital moments that spin–orbit coupling brings. The real moments on plutonium, and their order, may be quite different, and in many such metals they vanish.", "DFT can miss strong correlation in the 5f bands of plutonium, so the real states at the Fermi level may be quite different.", "r²SCAN+rVV10 can give a metal moments that are too large, or that the real one lacks, and can choose the wrong order."], "caution": "Some of these results are doubtful; see the notes after them.", "structure": {"cell": {"a": 4.32, "c": 9.26}, "sites": [["Pu", "2g", 0, 0.5, 0.2293], ["Ni", "1a", 0, 0, 0], ["Sb", "1c", 0.5, 0.5, 0.5], ["Sb", "1d", 0, 0, 0.5], ["Sb", "2g", 0, 0.5, 0.8631]], "relaxed_in": "r²SCAN+rVV10", "starting_structure": "a guess, made by putting other elements into another crystal's structure, and relaxing or resizing it with learned potentials"}, "values": {"sites": {"Pu": {"Vzz_1e21_V_per_m2": null}, "Ni": {"Vzz_1e21_V_per_m2": -1.05, "asymmetry": 0.93, "isotope": "61Ni", "quadrupole_coupling_size_MHz": 4.09, "highest_NQR_line_MHz": 2.32}, "Sb1": {"Vzz_1e21_V_per_m2": -36.1, "asymmetry": 0.01, "Vzz_axis": "along c", "isotope": "121Sb", "quadrupole_coupling_size_MHz": 474, "highest_NQR_line_MHz": 142}, "Sb2": {"Vzz_1e21_V_per_m2": -38.6, "asymmetry": 0.0, "Vzz_axis": "along c", "isotope": "121Sb", "quadrupole_coupling_size_MHz": 507, "highest_NQR_line_MHz": 152}, "Sb3": {"Vzz_1e21_V_per_m2": 12.6, "asymmetry": 0.07, "Vzz_axis": "along c", "isotope": "121Sb", "quadrupole_coupling_size_MHz": 165, "highest_NQR_line_MHz": 49.5}}}, "ground_state": {"method": "r²SCAN+rVV10", "program": "our DFT code", "energy_above_hull_meV_per_atom": 0, "magnetic_order": "antiferromagnetic"}, "notes_on_the_results": {"notes": ["In 10²¹ V/m², Vzz comes out as +13.2 (asymmetry 0.27) at Pu. That isn't given as a value, since the f shell may be partly filled, and this calculation can't be relied on for which of its orbitals are filled.", "By Löwdin's projections, Sb1's p orbital along the axis of Vzz holds 1.29 electrons, and the two across it 0.98 each on average; Sb2's p orbital along the axis of Vzz holds 1.29 electrons, and the two across it 0.95 each on average; Sb3's p orbital along the axis of Vzz holds 1.09 electrons, and the two across it 1.19 each on average. These counts move charge from anions to cations, so they compare only between sites with like neighbours, and to about 0.03 electron. In our tests such counts followed large changes of a gradient, but not always those of about 10%.", "At Ni, a coarser mesh of k-points may change the gradient by up to a quarter, or by 0.04 × 10²¹ V/m² where it is small.", "Where the asymmetry is near 1, Vzz's sign and axis say little.", "The remaining notes are on the crystal's structure and ground state.", "Spin–orbit coupling takes the ground state's density of states at the Fermi level from 0.52 to 0.72 per eV per atom. So large a change may come from a sharp peak, and is then unreliable."]}, "run_times": {"this_property": ["Our DFT code, r²SCAN+rVV10 single point with electric field gradients, 2 runs (14 atoms, spin-polarised): 85 s (280 k-points) and 3.3 min (560 k-points) on 16 vCPUs (Intel Xeon).", "Our DFT code, r²SCAN+rVV10 single point (14 atoms, 280 k-points, spin-polarised): 86 s on 16 vCPUs (Intel Xeon).", "Together these used 99 vCPU-minutes."]}}